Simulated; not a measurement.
{"formula": "LiInSi", "space_group": "F-43m", "property": "spin–orbit splittings at the band edges", "method": {"name": "r²SCAN with spin–orbit coupling", "program": "dft", "known_error": "In our tests on 11 semiconductors with no atom heavier than tellurium, r²SCAN's split-off energies were typically 5% under the measured ones (in Carrier and Wei, arXiv:cond-mat/0403409), while its gaps are usually too narrow, and its spin splittings have had only one test against measurement (Sakano et al., arXiv:1205.3005)."}, "notes": ["The bands, and so the gap, were made self-consistent with spin–orbit coupling, with no atom moved."], "caution": "The crystal's structure or ground state is in some doubt; see the notes after the results.", "structure": {"cell": {"a": 6.233}, "sites": [["Li", "4a", 0, 0, 0], ["In", "4b", 0.5, 0.5, 0.5], ["Si", "4c", 0.25, 0.25, 0.25]], "relaxed_in": "r²SCAN", "starting_structure": "a calculated one from the Alexandria database"}, "values": {"r²SCAN_gap_without_the_coupling_eV": 0.4, "r²SCAN_gap_with_the_coupling_eV": 0.37, "valence_top_at": "Γ", "conduction_bottom_at": "X", "valence_split_off_energy_eV": 0.1, "valence_spin_splitting_meV": 0, "conduction_spin_splitting_meV": 0, "conduction_spin_splitting_coefficient_α_eV_Å": 0.18}, "ground_state": {"method": "r²SCAN", "program": "dft", "energy_above_hull_meV_per_atom": 37, "magnetic_order": "none"}, "notes_on_the_results": {"notes": ["Without the coupling, the valence edge at Γ is a threefold level. With it, the edge there is fourfold, counting spins, and a twofold level lies 101 meV lower, which is the split-off energy.", "Without the coupling, the conduction edge isn't a threefold level that lies clear of the other bands, so it gets no split-off energy.", "Spins at the valence edge: the band's two branches lie within 1 meV of each other. At Γ the level is fourfold, or nearly, so no one linear coefficient describes it.", "Spins at the conduction edge: the band's two branches lie within 1 meV of each other. Near X they part by 2αk, with a linear coefficient α of 0.18 eV Å across [1 0 0] and next to nothing along it. The spins turn the opposite way to k as k goes round the point, in Dresselhaus's pattern. Their component along any one axis makes up at most 50% of their squared length, with each direction of k weighted by its splitting squared. The points that are equivalent to it, or nearly, have other axes, and over them all the share is 33%. Rashba's pattern makes up 0% of the spins' squared length, with the same weights.", "The remaining notes are on the crystal's structure and ground state.", "In r²SCAN, a gap as narrow as this crystal's is often half the real one, or less."]}, "run_times": {"this_property": ["r²SCAN+SOC single point with band energies (3 atoms, 6×6×6 k-mesh, with a search for the band edges over many further k-points): 9 s on 4 vCPUs (Intel Xeon)."]}}